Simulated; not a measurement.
{"formula": "GaAsO4", "space_group": "P3_121", "property": "Seebeck coefficient against doping and temperature", "of": {"carriers": "holes"}, "method": {"name": "Boltzmann equation at a constant relaxation time, on r²SCAN's bands with spin–orbit coupling", "program": "The DFT code and BoltzTraP2 26.3.1", "known_error": "In our only tests with gaps over 1 eV in r²SCAN, on three oxides and TiCoSb, whose gaps reach 2.2 eV, it fell short of all 14 measured coefficients, typically by a third. Our checks add no k-points between the lines that a note describes, so a value can occasionally be off by several times what they show, above all where many bands cross near an edge, as in a supercell."}, "notes": ["Each mass is that of one parabolic band with as many holes and the same conductivity or Seebeck coefficient.", "The values without an axis are for grains of all orientations side by side.", "While one sign of carrier conducts, the coefficient depends on how the relaxation time changes with energy, and not on its length. The second set of values has scattering in proportion to the density of states, which in doped crystals missed measurements by more, nearly always falling short, and sometimes had the wrong sign.", "Doping only moves the Fermi level in the static crystal's bands, which is crude at 10²¹ per cm³. Phonon drag and polarons are left out, and whether the crystal can be so doped or so heated isn't calculated.", "The remaining notes are on the crystal's structure and ground state.", "The gap in r²SCAN is typically 20 to 30% too narrow, by our tests."], "caution": "Some of these results are doubtful; see the notes after them.", "values": {"net_doping_per_cm3": [1e+18, 1e+19, 1e+20, 1e+21], "seebeck_coefficient_microvolt_per_K": {"300 K": [846, 647, 449, 248], "600 K": [877, 678, 480, 280], "900 K": [903, 704, 506, 306]}, "seebeck_coefficient_with_scattering_by_density_of_states_microvolt_per_K": {"300 K": [863, 664, 466, 266], "600 K": [890, 692, 493, 293], "900 K": [916, 718, 519, 320]}, "seebeck_coefficient_by_axis_microvolt_per_K": {"a": {"300 K": [866, 668, 469, 268], "600 K": [882, 683, 485, 284], "900 K": [901, 702, 504, 304]}, "c": {"300 K": [820, 621, 423, 221], "600 K": [869, 670, 472, 273], "900 K": [905, 707, 508, 310]}}, "conductivity_over_relaxation_time_1e18_per_ohm_m_s": {"300 K": [0.0022, 0.022, 0.22, 2.1], "600 K": [0.0015, 0.015, 0.15, 1.5], "900 K": [0.0012, 0.012, 0.12, 1.2]}, "conductivity_over_relaxation_time_by_axis_1e18_per_ohm_m_s": {"a": {"300 K": [0.0018, 0.018, 0.18, 1.8], "600 K": [0.0014, 0.014, 0.14, 1.4], "900 K": [0.0011, 0.011, 0.11, 1.1]}, "c": {"300 K": [0.0029, 0.029, 0.29, 2.7], "600 K": [0.0018, 0.018, 0.18, 1.7], "900 K": [0.0014, 0.014, 0.14, 1.3]}}, "fermi_level_below_the_valence_band_top_eV": {"300 K": [-0.21, -0.15, -0.09, -0.03], "600 K": [-0.46, -0.34, -0.22, -0.09], "900 K": [-0.71, -0.53, -0.36, -0.17]}, "conductivity_mass_in_electron_masses": {"300 K": [13, 13, 13, 13], "600 K": [18, 18, 18, 19], "900 K": [24, 24, 24, 24]}, "seebeck_mass_in_electron_masses": {"300 K": [15, 15, 15, 14], "600 K": [9.7, 9.7, 9.7, 9.3], "900 K": [7.9, 7.9, 7.9, 7.7]}, "highest_power_factor_over_relaxation_time_1e10_W_per_m_K2_s": {"300 K": 13, "600 K": 12, "900 K": 11}, "doping_at_that_power_factor_per_cm3": {"300 K": 1e+21, "600 K": 1e+21, "900 K": 1e+21}, "seebeck_coefficient_at_that_power_factor_microvolt_per_K": {"300 K": 248, "600 K": 280, "900 K": 306}, "gap_of_these_bands_eV": 4.14}, "structure": {"cell": {"a": 4.999, "c": 11.439}, "sites": [["Ga", "3a", 0.451, 0, "1/3"], ["As", "3b", 0.4491, 0, "5/6"], ["O", "6c", 0.0801, 0.6825, 0.2836], ["O", "6c", 0.1014, 0.7044, 0.7949]], "relaxed_in": "r²SCAN", "starting_structure": "a measured one from the Crystallography Open Database"}, "ground_state": {"method": "r²SCAN", "program": "dft", "energy_above_hull_meV_per_atom": 0, "magnetic_order": "none"}, "notes_on_the_results": {"notes": ["The holes are so heavy that they may hop rather than move in bands, which the calculation assumes.", "The bands have a gap of 4.14 eV, against a gap of 4.13 eV without spin–orbit coupling.", "Within 0.3 eV of their top, the valence bands have maxima at M (one valley), at M (3 valleys, 0.01 eV lower), at Γ (one valley, 0.07 eV lower), at K (2 valleys, 0.11 eV lower) and further off at other points. Valleys with a barrier of under 15 meV between them count as one. Where two bands cross, the interpolation can make the crossing look like a valley.", "The sums count the calculated bands' states within 1.2 eV of the band edges, with BoltzTraP2's limit on the Fermi function's argument (fd._FD_XMAX) set to 60. For the second set, our script finds the mean squared velocity at each energy in bins of 0.005 meV, on up to eight randomly shifted k-meshes.", "BoltzTraP2 interpolated the bands from 205 k-points that symmetry leaves distinct, and misses further points near the edges by about 1 meV. The crystal's lattice planes lie up to 11.4 Å apart, so each k-point near a band edge was put on a line of 12 across the zone, at right angles to those planes. As a check, the sums were repeated with lines of half as many, and with a Fourier series that is smoother from one line to the next, each time with other random shifts. That changes the given tables of Seebeck coefficients and conductivities by 5% or less, with a coefficient's size taken as at least 86 μV/K and at most 500.", "The highest power factor is sought among the dopings of 10¹⁷ to 10²¹ per cm³ that give the coefficient the carriers' own sign, and leave the Fermi level within 0.5 eV of the gap. At 300, 600 and 900 K it is still rising at one of those limits."]}, "run_times": {"this_property": ["r²SCAN+SOC single point with band energies, 2 runs (18 atoms, 50 k-points): 38 s (bands at 12 k-points) and 73 s (bands at 31 k-points) on 4 vCPUs.", "r²SCAN+SOC single point with band energies, 2 runs (18 atoms, 50 k-points): 30 s (bands at 62 k-points) and 3.2 min (bands at 146 k-points) on 16 vCPUs.", "BoltzTraP2, band interpolation and Boltzmann transport, 3 runs (18 atoms, 32 bands): from 32 s to 39 s (both of those: 205 irreducible k-points) on 4 vCPUs (AMD EPYC), summing to 1.7 min.", "BoltzTraP2, band interpolation and search for valleys (18 atoms, 32 bands, 65 irreducible k-points): 3 s on 4 vCPUs (Intel Xeon).", "Together these used 74 vCPU-minutes."]}}